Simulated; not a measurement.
{"formula": "C6H3Cl2OTl", "space_group": "P2_1/c", "property": "effective masses", "method": {"name": "r²SCAN+rVV10 without spin–orbit coupling or phonons, as the bare bands' conductivity masses, averaged over each edge's carriers at 300 K", "program": "The DFT code and BoltzTraP2 26.3.1"}, "notes": ["A carrier's mass is the harmonic mean over directions.", "The distance to the next band is the least at one k-point, among the states within 0.1 eV of the edge.", "Spin–orbit coupling on its heavy atoms can change the masses markedly.", "Coordinates of k are in the reciprocal axes of the conventional cell.", "The remaining notes are on the crystal's structure and ground state.", "The gap in r²SCAN+rVV10 is typically 20 to 30% too narrow, by our tests.", "With spin–orbit coupling a gap in r²SCAN+rVV10 is usually too narrow, so it needn't be nearer the real one than the gap without."], "caution": "Some of these results are doubtful; see the notes after them.", "values": {"electron_mass_mₑ": 2.0, "electron_masses_by_direction_mₑ": {"at 2° from a": 0.73, "along b": 14, "at 2° from the normal to the ab plane": 15}, "electron_density_of_states_mass_mₑ": 4.3, "effective_density_of_conduction_states_at_300_K_per_cm3": 2.3e+20, "conduction_bottom_at": "near k = (0.48, 0.08, 0.27)", "distance_to_the_next_conduction_band_eV": 0.0, "hole_mass_mₑ": 8.5, "hole_masses_by_direction_mₑ": {"at 3° from a": 3.5, "at 3° from the normal to the ab plane": 25, "along b": 34}, "hole_density_of_states_mass_mₑ": 8.5, "effective_density_of_valence_states_at_300_K_per_cm3": 6.2e+20, "valence_top_at": "zone-boundary point k = (0, 0, 0.5)", "distance_to_the_next_valence_band_eV": 0.0}, "structure": {"cell": {"a": 3.808, "b": 19.86, "c": 9.657, "beta": 94.3}, "sites": [["Tl", "4e", 0.24, 0.0747, 0.0988], ["H", "4e", 0.1439, 0.6797, 0.5725], ["H", "4e", 0.2098, 0.1124, 0.4858], ["H", "4e", 0.4064, 0.2311, 0.5197], ["C", "4e", 0.2848, 0.6643, 0.6691], ["C", "4e", 0.3582, 0.7107, 0.7741], ["C", "4e", 0.3549, 0.1275, 0.5816], ["C", "4e", 0.3863, 0.5963, 0.6866], ["C", "4e", 0.4293, 0.0803, 0.6851], ["C", "4e", 0.4622, 0.194, 0.6004], ["O", "4e", 0.3197, 0.5519, 0.5871], ["Cl", "4e", 0.2097, 0.7068, 0.2471], ["Cl", "4e", 0.282, 0.5021, 0.1583]], "relaxed_in": "r²SCAN+rVV10", "starting_structure": "a measured one from the Crystallography Open Database"}, "ground_state": {"method": "r²SCAN+rVV10", "program": "dft", "energy_above_hull_meV_per_atom": 339, "magnetic_order": "none"}, "notes_on_the_results": {"notes": ["Two bands meet at the valence top, to within 5 meV."], "on_the_method": {"known_error": "We have no test on bands as narrow as its holes', whose masses depend strongly on the functional, and whose real carriers often hop as small polarons."}}, "run_times": {"this_property": ["r²SCAN+rVV10 single point with band energies, 6 runs (52 atoms, 16 k-points): from 10 s (bands at 2 k-points) to 71 s (bands at 320 k-points) on 16 vCPUs (AMD EPYC), summing to 4.3 min.", "BoltzTraP2, band interpolation and Boltzmann transport (52 atoms, 10 bands, 458 irreducible k-points): 5 s on 4 vCPUs (AMD EPYC).", "Together these used 69 vCPU-minutes."]}}